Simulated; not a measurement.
{"formula": "Cd2ICl3", "space_group": "C2/m", "property": "orbital make-up of the electronic states", "method": {"name": "r²SCAN+rVV10, with Löwdin's projections of the states", "program": "our DFT code", "known_error": "In our tests on 61 crystals, our DFT code and VASP agreed within 0.05 eV on a centre and 1 point on a share nine times in ten, but another choice of orbitals often changes a share by 10 to 60% of itself, and typically moves a centre by 0.1 eV, or by 0.3 for an early metal's d and 0.7 for a metal's p."}, "notes": ["Our DFT code projects the states on free atoms' orbitals, made orthogonal by Löwdin's method, and our own script averages over energy, so counts and shares are approximate.", "A shell's centre is the mean energy of the middle 80% of its filled states, over all its element's atoms, and its marks are the means around their 10% and 90% points. Its count includes its share of the bonds, so a formally empty shell has one too.", "In our tests against measurement (in arXiv:1505.05245 and arXiv:2007.11150), r²SCAN put the d states of Zn and Cd 1.6 to 3.2 eV too high.", "Energies are from the valence-band top, and states are counted down to −17 eV. A shell may have gaps between its marks, so its centre is a mean and needn't be a level. Weight in a distant band can pull a mark far out, and the centre too.", "The shares of the highest filled and the lowest empty state are means over any states that are degenerate with them. Those within 0.3 eV can differ, since a flatter band nearby can outweigh that state.", "These states are calculated without spin–orbit coupling, which would split I 5p.", "The remaining notes are on the crystal's structure and ground state.", "The gap of a halide in r²SCAN+rVV10 is typically 25 to 35% too narrow, by our tests."], "caution": "Some of these results are doubtful; see the notes after them.", "values": {"filled_shells": {"Cd 4d": {"electrons_per_atom": 10.0, "centre_eV": -7.69, "lower_mark_eV": -7.9, "upper_mark_eV": -7.4}, "I 5p": {"electrons_per_atom": 5.5, "centre_eV": -1.55, "lower_mark_eV": -3.7, "upper_mark_eV": -0.5}, "Cl 3p": {"electrons_per_atom": 5.7, "centre_eV": -2.66, "lower_mark_eV": -4.4, "upper_mark_eV": -1.3}}, "shares_within_0.3_eV_of_the_valence_band_top_percent": {"I 5p": 90, "Cl 3p": 6, "Cd 4d": 2, "the rest": 1}, "shares_within_0.3_eV_of_the_conduction_band_bottom_percent": {"Cl 3p": 12, "I 5p": 9, "the rest": 79}, "shares_of_the_highest_filled_state_percent": {"I 5p": 91, "Cl 3p": 6, "Cd 4d": 2, "the rest": 1}, "shares_of_the_lowest_empty_state_percent": {"Cl 3p": 11, "I 5p": 8, "the rest": 81}}, "structure": {"cell": {"a": 14.343, "b": 3.975, "c": 13.461, "beta": 118.24}, "sites": [["Cd", "4i", 0.249, 0, 0.376], ["Cd", "4i", 0.2505, 0, 0.875], ["I", "4i", 0.3961, 0, 0.7828], ["Cl", "4i", 0.1399, 0, 0.9816], ["Cl", "4i", 0.1391, 0, 0.492], ["Cl", "4i", 0.3606, 0, 0.2649]], "relaxed_in": "r²SCAN+rVV10", "starting_structure": "a calculated one from the Alexandria database"}, "ground_state": {"method": "r²SCAN+rVV10", "program": "our DFT code", "energy_above_hull_meV_per_atom": 17, "magnetic_order": "none"}, "notes_on_the_results": {"notes": ["The rest of the states lies in shells that aren't named, such as most elements' outer s, or in no orbital, as between the atoms. At the conduction-band bottom it is so large that the named shells are a poor description. Most metals' empty p shells aren't projected on, so their neighbours' counts and shares take in part of that weight."]}, "run_times": {"this_property": ["Our DFT code, r²SCAN+rVV10 single point with density of states (12 atoms, 7×7×7 k-mesh, 15×15×15 k-mesh for the density of states): 72 s on 16 vCPUs (AMD EPYC)."]}}